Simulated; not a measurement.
{"formula": "SrCa2PN", "space_group": "P4/mmm", "property": "Seebeck coefficient against doping and temperature", "of": {"carriers": "holes"}, "method": {"name": "Boltzmann equation at a constant relaxation time, on r²SCAN's bands with spin–orbit coupling", "program": "The DFT code and BoltzTraP2 26.3.1", "known_error": "In our tests on 18 doped crystals with gaps under 1 eV in r²SCAN, it missed 76 measured coefficients by 24 μV/K in the median, and nine in ten by under 100."}, "notes": ["BoltzTraP2 interpolated the bands from 141 k-points that symmetry leaves distinct, and misses further points near the edges by about 1 meV.", "Each mass is that of one parabolic band with as many holes and the same conductivity or Seebeck coefficient. Those are of the holes alone, and count the undoped crystal's own among them.", "The values without an axis are for grains of all orientations side by side.", "While one sign of carrier conducts, the coefficient depends on how the relaxation time changes with energy, and not on its length. The second set of values has scattering in proportion to the density of states, which in doped crystals missed measurements by more, nearly always falling short, and sometimes had the wrong sign.", "Doping only moves the Fermi level in the static crystal's bands, which is crude at 10²¹ per cm³. Phonon drag and polarons are left out, and whether the crystal can be so doped or so heated isn't calculated."], "caution": "Some of these results are doubtful; see the notes after them.", "values": {"net_doping_per_cm3": [1e+18, 1e+19, 1e+20, 1e+21], "seebeck_coefficient_microvolt_per_K": {"300 K": [368, 184, 70, 34], "600 K": [484, 293, 145, 69], "900 K": [359, 375, 210, 101]}, "seebeck_coefficient_with_scattering_by_density_of_states_microvolt_per_K": {"300 K": [304, 126, 15, 7], "600 K": [400, 208, 54, 12], "900 K": [247, 267, 99, 20]}, "seebeck_coefficient_by_axis_microvolt_per_K": {"a": {"300 K": [375, 191, 80, 35], "600 K": [501, 310, 164, 69], "900 K": [420, 397, 228, 99]}, "c": {"300 K": [365, 181, 63, 34], "600 K": [473, 282, 130, 69], "900 K": [317, 358, 194, 102]}}, "conductivity_over_relaxation_time_1e18_per_ohm_m_s": {"300 K": [0.079, 0.75, 5.5, 38], "600 K": [0.064, 0.62, 5.2, 37], "900 K": [0.073, 0.53, 4.8, 35]}, "conductivity_over_relaxation_time_by_axis_1e18_per_ohm_m_s": {"a": {"300 K": [0.042, 0.41, 3.4, 31], "600 K": [0.037, 0.37, 3.4, 30], "900 K": [0.045, 0.34, 3.3, 28]}, "c": {"300 K": [0.15, 1.4, 9.9, 53], "600 K": [0.12, 1.1, 8.8, 52], "900 K": [0.13, 0.9, 7.7, 50]}}, "undoped_seebeck_coefficient_microvolt_per_K": {"600 K": -114, "900 K": -98}, "undoped_seebeck_coefficient_with_scattering_by_density_of_states_microvolt_per_K": {"600 K": -147, "900 K": -151}, "undoped_seebeck_coefficient_by_axis_microvolt_per_K": {"a": {"600 K": 17, "900 K": -10}, "c": {"600 K": -178, "900 K": -148}}, "undoped_conductivity_over_relaxation_time_1e18_per_ohm_m_s": {"600 K": 0.0028, "900 K": 0.055}, "undoped_conductivity_over_relaxation_time_by_axis_1e18_per_ohm_m_s": {"a": {"600 K": 0.0014, "900 K": 0.03}, "c": {"600 K": 0.0057, "900 K": 0.1}}, "undoped_carriers_of_each_sign_per_cm3": {"600 K": 1.9e+16, "900 K": 4.2e+17}, "fermi_level_below_the_valence_band_top_eV": {"300 K": [-0.05, 0.03, 0.16, 0.43], "600 K": [-0.16, -0.03, 0.13, 0.42], "900 K": [-0.29, -0.12, 0.09, 0.4]}, "conductivity_mass_in_electron_masses": {"300 K": [0.36, 0.38, 0.51, 0.74], "600 K": [0.44, 0.45, 0.54, 0.76], "900 K": [0.53, 0.53, 0.59, 0.8]}, "seebeck_mass_in_electron_masses": {"300 K": [0.38, 0.39, 0.51, 1.1], "600 K": [0.47, 0.48, 0.63, 1.2], "900 K": [0.62, 0.63, 0.75, 1.2]}, "highest_power_factor_over_relaxation_time_1e10_W_per_m_K2_s": {"300 K": 4.9, "600 K": 17, "900 K": 36}, "doping_at_that_power_factor_per_cm3": {"300 K": 5e+20, "600 K": 8e+20, "900 K": 1e+21}, "seebeck_coefficient_at_that_power_factor_microvolt_per_K": {"300 K": 49, "600 K": 75, "900 K": 101}, "with_a_coefficient_of_at_least_100_microvolt_per_K": {"highest_power_factor_over_relaxation_time_1e10_W_per_m_K2_s": {"300 K": 2.7, "600 K": 16}, "doping_at_that_power_factor_per_cm3": {"300 K": 2e+19, "600 K": 4e+20}, "seebeck_coefficient_at_that_power_factor_microvolt_per_K": {"300 K": 136, "600 K": 100}}, "gap_of_these_bands_eV": 0.72}, "structure": {"cell": {"a": 4.726, "c": 5.028}, "sites": [["Sr", "1a", 0, 0, 0], ["Ca", "2e", 0, 0.5, 0.5], ["P", "1c", 0.5, 0.5, 0], ["N", "1b", 0, 0, 0.5]], "relaxed_in": "r²SCAN", "starting_structure": "a calculated one from the Alexandria database"}, "ground_state": {"method": "r²SCAN", "program": "dft", "energy_above_hull_meV_per_atom": 57, "magnetic_order": "none"}, "notes_on_the_results": {"notes": ["The undoped crystal's own electrons and holes change the coefficient by 10 μV/K or more up to 10¹⁸ per cm³ at 900 K, and the second set's often at heavier doping and lower temperature too. Those values hang on the gap, and on giving electrons and holes the same relaxation time. r²SCAN usually makes a gap too narrow. HSE06 gives these bands a gap of 1.17 eV.", "The bands have a gap of 0.72 eV, against a gap of 0.72 eV without spin–orbit coupling.", "Within 0.3 eV of their top, the valence bands have maxima at Γ (one valley), at Γ (one valley, 0.20 eV lower) and at Γ (one valley, 0.22 eV lower).", "The undoped values hang on the gap, and the coefficient above all on the assumption that electrons and holes have the same relaxation time. At 600 K they hold only for a perfect crystal, since a real one's defects can outnumber so few carriers. At 300 K the gap is too wide for the sums to give them.", "The highest power factor is sought among the dopings of 10¹⁷ to 10²¹ per cm³ that give the coefficient the carriers' own sign, and leave the Fermi level within 0.5 eV of the gap. At 900 K it is still rising at one of those limits. At 300 and 600 K its coefficient is under 100 μV/K in size, so the carriers' own conduction of heat would leave a poor thermoelectric.", "The remaining notes are on the crystal's structure and ground state.", "At its size, the gap in r²SCAN is typically 20 to 40% too narrow, by our tests, and can be under half the real one."]}, "run_times": {"this_property": ["r²SCAN+SOC single point with band energies, 4 runs (5 atoms, 150 k-points): from 23 s (bands at 38 k-points) to 27 s (bands at 35 k-points) on 4 vCPUs (Intel Xeon), summing to 98 s.", "BoltzTraP2, band interpolation and Boltzmann transport (5 atoms, 10 bands, 141 irreducible k-points): 18 s on 4 vCPUs (AMD EPYC).", "BoltzTraP2, band interpolation and search for valleys (5 atoms, 10 bands, 141 irreducible k-points): 16 s on 4 vCPUs (AMD EPYC).", "Together these used 8.8 vCPU-minutes."]}}